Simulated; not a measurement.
{"case": "La in place of Ni at the interface of NiSi₀.₅Ge₀.₅(010) on Si₀.₅Ge₀.₅(001)", "method": "The results below are calculated by density functional theory, and not measured. Each follows the name of its functional. The learned potential PET-MAD relaxed 224 starting structures. From its lowest and undistorted sites, r²SCAN in our DFT code (PAW, 500 eV, Gaussian smearing of 0.1 eV) relaxed 23 to 0.02 eV/Å on a shifted 3×3 k-mesh, and gave the listed sites' values on 5×5. The slab has a dipole correction. Its two ends are held, at the distance that PET-MAD's relaxation or else the clean cell gave, unless r²SCAN's stress across it was over 0.3 GPa and so reset that. HSE06, also in our DFT code, ran on the whole cell at r²SCAN's structures. Its value is its difference from r²SCAN on 3×3, added to r²SCAN's. Taking that on 2×2 instead moves the energies and shifts that are given by up to 0.06 eV. For 4 of HSE06's sites our DFT code warned that a state with a gap or unpaired electrons might lie lower, which wasn't pursued. Band edges are the bulk crystal's in the same functional, placed in the cell by the potential at its atoms. For the lower density, only each region's lowest site, and any undistorted rival of a distorted one, were relaxed again by r²SCAN in a wider cell, with spin where they had it and values on 3×3. The meshes leave a change of under about 0.03 eV between the densities unresolved. A site has spin only where a moment is given. Nothing has spin–orbit coupling.", "check_against_measurements": "This method failed its check against measurements: r²SCAN missed 14 segregation and partition energies at silicides and germanides by 0.46 eV (root mean square), against 0.28 eV for guessing zero, though nearly all of those rest on one study each and about half weren't at equilibrium. Its shifts at the lowest site missed 22 measured changes in the effective barrier, mostly at unknown densities of dopant, by 0.26 eV, against 0.29 eV for guessing no change, and had the right sign for only 11 of the 15 that were 0.1 eV or more. No measurement tested the segregation energy from the semiconductor's interior, which site is lowest, the barriers themselves, or any value in HSE06 or at the lower density.", "numerical_checks": "In 24 cases at contacts, r²SCAN single points in VASP came within 0.08 eV of our DFT code's for one segregation energy each and any shift, and a finer k-mesh moved those by up to 0.04 eV. A longer search found no lower site for that energy but for a form of Se in Si that only a dense sheet can take. A slab thinner by a fifth moved four dopants' energies at one contact by up to 0.07 eV from the semiconductor's interior and 0.13 eV from the metal's.", "limits": "This is one ordered interface at 0 K, with one dopant atom in each cell. It has no steps, dislocations, vacancies, clusters or second phases, which can dominate a real sample, and nothing tests whether so much of the dopant would dissolve.", "interface": "Calculated figures here are r²SCAN's, unless another method is named. NiSi₀.₅Ge₀.₅ (MnP type, with a = 5.21, b = 3.38 and c = 5.72 Å before straining) is laid with its (010) face on Si₀.₅Ge₀.₅(001), and its [1 0 0] direction along the semiconductor's [1 0 0]. The semiconductor has r²SCAN's own lattice, and the contact is strained to fit it, by +6.4% along that direction and −3.0% across it. This orientation was picked because it fits a small cell, and needn't be the one in which a real film grows. The SiGe is an ordered stand-in for the random alloy, in which every atom has two Si and two Ge neighbours. The contact's Si and Ge are ordered too. The Si₀.₅Ge₀.₅ ends in a plane of 2 Ge and 2 Si. The next plane has 2 Si, and the one over it 4 Ni, 2 Si and 2 Ge. At the interface, 2 Si lie off the contact's own sites, and are counted with it. The bonds from the semiconductor to the contact, up to 1.2 times the sum of the covalent radii, are 4 Si–Ni of 2.39 to 2.43 Å, 2 Ge–Si of 2.46 Å, 2 Ge–Ni of 2.46 Å and 2 Si–Si of 2.36 to 2.37 Å. The slab has 29 Å of the semiconductor under 16 Å of the contact. The contact's far face is held on the strained crystal's sites, and is bare. Hydrogen closes every bond of the semiconductor's far face. The learned potential PET-MAD searched over where each crystal ends and how the two lie, with single atoms of Ni and Si added or removed, and r²SCAN relaxed 10 of its lowest structures. The lowest of those was taken. Short anneals with that potential then found no lower arrangement of the same atoms. The search may have missed a lower structure, and kept only abrupt ones, so any mixing or further reaction of the two crystals is left out. The structure wasn't compared with a measured one.", "definitions": "The segregation energy is that of the cell with La on the lowest site found at the interface, less that with it on the lowest found in one side's interior, both in place of Ni. It is negative where the dopant prefers the interface, which reaches from about 3.8 Å under the boundary to 4.1 Å over it. The boundary is the height at which Si₀.₅Ge₀.₅, below, meets NiSi₀.₅Ge₀.₅. The energies in sites count from that lowest site at the interface. Every cell is neutral and has one dopant, so in an interior too the dopants form a sheet. Its carriers can pass to the other side, 1 to 2 nm away, so that reference isn't a bulk crystal's at a set Fermi level. The shift is the doped cell's barrier for electrons less the clean cell's, from the electrostatic potential at the deep atoms of each side, so that it includes any band bending in the first 1 to 2 nm. The barrier for holes changes by as much the other way. A barrier lies between the Fermi level and a band edge of bulk Si₀.₅Ge₀.₅, and is negative where the Fermi level is in that band. La was also tried in place of Ge or Si or as an interstitial, with DFT only where the potential put that near the lowest. Sites that replace different atoms are compared at the chemical potentials that the crystals Si, Ge and Ni₂SiGe set.", "warnings": ["Some of these results are doubtful; see the notes after them."], "dopant_density_in_1e14_per_cm2": 1.62, "segregation_energy_eV": {"from the interior of NiSi₀.₅Ge₀.₅": {"r2SCAN": -2.21, "HSE06": -2.24}}, "electron_barrier_shift_eV": {"r2SCAN": 0.01, "HSE06": 0.01}, "lowest_site_at_the_interface": {"relaxed_in": "r2SCAN", "place": "the second atomic layer of NiSi₀.₅Ge₀.₅", "sort": "in place of Ni", "height_over_the_boundary_A": 2.2, "neighbours": "7 Ni at 2.86 to 3.44 Å, 5 Ge at 2.91 to 3.66 Å and 6 Si at 2.99 to 3.49 Å", "replaces_atom": 99, "moved_off_that_site_A": 1.0, "largest_move_of_another_atom_A": 1.5}, "barriers_eV": {"r2SCAN": {"clean": {"for electrons": 0.54, "for holes": 0.06}, "doped": {"for electrons": 0.55, "for holes": 0.05}}, "HSE06": {"clean": {"for electrons": 0.73, "for holes": 0.19}, "doped": {"for electrons": 0.74, "for holes": 0.18}}}, "at_a_lower_density_in_r2SCAN": {"dopant_density_in_1e14_per_cm2": 0.81, "segregation_energy_eV": {"from the interior of NiSi₀.₅Ge₀.₅": -2.2}, "electron_barrier_shift_eV": 0.0, "neighbours_at_the_interface": "7 Ni at 2.82 to 3.62 Å, 5 Ge at 2.87 to 3.63 Å and 6 Si at 2.96 to 3.48 Å"}, "over_all_sorts_of_site_in_r2SCAN": {"lowest_sort": {"at the interface": "in place of Ge", "inside NiSi₀.₅Ge₀.₅": "in place of Ge"}, "segregation_energy_eV": {"from the interior of NiSi₀.₅Ge₀.₅": -2.0}, "electron_barrier_shift_eV": -0.17}, "sites": [{"relaxed_in": "r2SCAN", "place": "the interface", "sort": "in place of Ni", "height_over_the_boundary_A": 0.4, "neighbours": "6 Si at 2.86 to 3.40 Å, 2 Ni at 2.91 to 3.26 Å and 6 Ge at 2.96 to 3.68 Å", "replaces_atom": 96, "moved_off_that_site_A": 1.5, "largest_move_of_another_atom_A": 1.1, "counts_as_the_interface": true, "energy_eV": {"r2SCAN": 0.04}, "electron_barrier_shift_eV": {"r2SCAN": -0.33}}, {"relaxed_in": "r2SCAN", "place": "the second atomic layer of NiSi₀.₅Ge₀.₅", "sort": "in place of Ni", "height_over_the_boundary_A": 0.5, "neighbours": "4 Ge at 2.89 to 3.59 Å, 6 Si at 2.95 to 3.65 Å and 3 Ni at 3.06 to 3.68 Å", "replaces_atom": 96, "moved_off_that_site_A": 1.2, "largest_move_of_another_atom_A": 1.6, "counts_as_the_interface": true, "energy_eV": {"r2SCAN": 0.03, "HSE06": 0.09}, "electron_barrier_shift_eV": {"r2SCAN": -0.05, "HSE06": -0.07}}, {"relaxed_in": "r2SCAN", "place": "the second atomic layer of NiSi₀.₅Ge₀.₅", "sort": "in place of Ge", "height_over_the_boundary_A": 1.0, "neighbours": "5 Ni at 2.95 to 3.14 Å, 4 Ge at 3.09 to 3.37 Å and 7 Si at 3.11 to 3.55 Å", "replaces_atom": 103, "moved_off_that_site_A": 0.9, "largest_move_of_another_atom_A": 1.3, "counts_as_the_interface": true, "energy_eV": {"r2SCAN": -1.14, "HSE06": -1.11}, "electron_barrier_shift_eV": {"r2SCAN": -0.17, "HSE06": -0.2}}, {"relaxed_in": "r2SCAN", "place": "the second atomic layer of NiSi₀.₅Ge₀.₅", "sort": "in place of Ni", "height_over_the_boundary_A": 1.7, "neighbours": "4 Ge at 2.82 to 3.58 Å, 6 Si at 2.83 to 3.43 Å and 6 Ni at 2.96 to 3.55 Å", "replaces_atom": 99, "moved_off_that_site_A": 0.8, "largest_move_of_another_atom_A": 1.6, "counts_as_the_interface": true, "energy_eV": {"r2SCAN": 0.2}, "electron_barrier_shift_eV": {"r2SCAN": -0.04}}, {"relaxed_in": "r2SCAN", "place": "the second atomic layer of NiSi₀.₅Ge₀.₅", "sort": "in place of Ni", "height_over_the_boundary_A": 2.2, "neighbours": "7 Ni at 2.86 to 3.44 Å, 5 Ge at 2.91 to 3.66 Å and 6 Si at 2.99 to 3.49 Å", "replaces_atom": 99, "moved_off_that_site_A": 1.0, "largest_move_of_another_atom_A": 1.5, "counts_as_the_interface": true, "energy_eV": {"r2SCAN": 0.0, "HSE06": 0.0}, "electron_barrier_shift_eV": {"r2SCAN": 0.01, "HSE06": 0.01}}, {"relaxed_in": "r2SCAN", "place": "the interior of NiSi₀.₅Ge₀.₅", "sort": "in place of Ge", "height_over_the_boundary_A": 8.3, "neighbours": "7 Ni at 2.68 to 3.16 Å, 4 Ge at 3.05 to 3.27 Å and 6 Si at 3.08 to 3.38 Å", "replaces_atom": 138, "counts_as_the_interface": false, "energy_eV": {"r2SCAN": 0.86}}, {"relaxed_in": "r2SCAN", "place": "the interior of NiSi₀.₅Ge₀.₅", "sort": "in place of Ni", "height_over_the_boundary_A": 8.5, "neighbours": "4 Si at 2.83 to 3.62 Å, 4 Ge at 2.90 to 3.49 Å and 11 Ni at 3.00 to 3.69 Å", "replaces_atom": 131, "moved_off_that_site_A": 0.8, "largest_move_of_another_atom_A": 1.3, "counts_as_the_interface": false, "energy_eV": {"r2SCAN": 2.33}}, {"relaxed_in": "r2SCAN", "place": "the interior of NiSi₀.₅Ge₀.₅", "sort": "in place of Ni", "height_over_the_boundary_A": 8.9, "neighbours": "9 Ni at 2.78 to 3.71 Å, 4 Si at 2.83 to 3.64 Å and 5 Ge at 2.84 to 3.64 Å", "replaces_atom": 131, "moved_off_that_site_A": 0.9, "largest_move_of_another_atom_A": 1.4, "counts_as_the_interface": false, "energy_eV": {"r2SCAN": 2.21, "HSE06": 2.24}}], "change_in_an_electrons_potential_energy": {"about": "In r²SCAN, with the dopant on that lowest site: the median over the other atoms in slices of 4 Å, against the deep atoms of Si₀.₅Ge₀.₅.", "height_over_the_boundary_A": [-29, -25, -22, -19, -14, -10, -6, -2, 2, 6, 10, 14, 16], "eV": [0.0, 0.0, 0.0, 0.0, 0.0, 0.0, 0.0, 0.0, 0.05, 0.01, -0.01, -0.01, 0.0]}, "structures": {"about": "Cartesian positions in Å, both relaxed in r²SCAN. The doped one has the lowest site at the interface, and began from PET-MAD's relaxed structure. Atoms count from 1.", "cell": [[5.5488, 5.5488, 0.0], [-5.5488, 5.5488, 0.0], [0.0, 0.0, 60.2938]], "boundary_z": 37.36, "held_atoms": [1, 2, 3, 5, 17, 18, 19, 21, 33, 34, 35, 36, 37, 38, 39, 40, 147, 148, 149, 150, 151, 152, 153, 154, 171, 172, 173, 174, 175, 176, 177, 178], "clean": ["Si -1.590 3.885 7.855", "Ge 1.138 6.714 7.809", "Si -0.009 8.303 9.163", "Si -1.347 6.919 10.535", "Ge -2.717 5.565 9.111", "Ge -4.166 4.169 10.511", "Si -0.037 11.057 11.913", "Si -1.368 9.674 13.301", "Ge -2.756 8.297 11.906", "Ge 1.344 1.359 13.294", "Si -0.036 2.744 14.689", "Si 4.181 6.907 16.076", "Ge 2.797 5.523 14.682", "Ge 1.349 4.136 16.073", "Si -0.036 5.521 17.464", "Ge -2.752 2.748 17.463", "Si -1.590 9.435 7.854", "Ge 1.139 1.164 7.810", "Si -0.009 2.753 9.164", "Si -1.348 1.370 10.536", "Ge 2.831 5.565 9.110", "Ge 1.383 4.169 10.510", "Si -0.037 5.508 11.912", "Si -1.368 4.126 13.301", "Ge 2.793 8.297 11.907", "Ge 1.344 6.908 13.294", "Si -0.036 8.292 14.689", "Si -1.368 6.907 16.076", "Ge -2.752 5.523 14.682", "Ge 1.349 9.684 16.073", "Si 5.512 5.521 17.464", "Ge -2.752 8.297 17.463", "H -2.657 2.882 7.624", "H -1.137 4.275 6.495", "H 0.102 5.608 7.579", "H 1.543 7.179 6.412", "H -2.655 8.431 7.624", "H -1.137 9.824 6.493", "H -5.445 5.607 7.578", "H 1.546 1.631 6.413", "Si -1.367 4.136 18.853", "Ge 1.347 6.911 18.852", "Si -0.037 8.299 20.242", "Si -1.368 6.912 21.629", "Ge -2.753 5.524 20.241", "Ge 1.348 9.687 21.631", "Si 5.511 5.527 23.019", "Si -1.368 9.689 24.408", "Ge -2.752 8.299 23.020", "Ge 1.347 1.365 24.409", "Si -0.036 2.755 25.797", "Si -1.370 1.367 27.179", "Ge 2.793 5.524 25.797", "Ge 1.348 4.139 27.194", "Si -0.043 5.535 28.571", "Ge -2.749 2.747 28.579", "Si -1.367 9.684 18.853", "Ge 1.347 1.362 18.852", "Si -0.037 2.750 20.242", "Si -1.368 1.363 21.629", "Ge 2.796 5.524 20.241", "Ge 1.348 4.138 21.631", "Si -0.038 5.527 23.019", "Si -1.368 4.140 24.408", "Ge -2.752 2.750 23.020", "Ge 1.347 6.914 24.409", "Si -0.036 8.304 25.797", "Si -1.370 6.916 27.179", "Ge -2.756 5.525 25.797", "Ge 1.348 9.688 27.194", "Si 5.505 5.535 28.571", "Ge -2.749 8.296 28.579", "Si -1.367 4.146 29.961", "Ge 1.342 6.914 29.967", "Si -0.027 8.324 31.353", "Si -1.376 6.922 32.689", "Ge -2.772 5.510 31.353", "Ge 1.355 9.680 32.797", "Si 5.473 5.579 34.106", "Si -1.346 9.719 35.506", "Ge -2.712 8.254 34.162", "Ge 1.330 1.344 35.553", "Ge 2.514 5.207 36.939", "Si -1.367 9.695 29.961", "Ge 1.342 1.365 29.967", "Si -0.027 2.775 31.354", "Si -1.376 1.373 32.690", "Ge 2.777 5.510 31.353", "Ge 1.355 4.131 32.797", "Si -0.076 5.579 34.106", "Si -1.345 4.170 35.506", "Ge -2.712 2.705 34.162", "Ge 1.329 6.893 35.553", "Si 0.126 8.510 36.950", "Ge -3.035 5.207 36.939", "Ni 1.538 3.788 38.689", "Ni -1.284 6.700 40.695", "Ni 1.530 6.017 40.665", "Ni -1.062 8.659 39.070", "Si -2.990 7.413 39.230", "Ge 3.211 4.427 40.534", "Si 0.555 8.156 40.624", "Ge -0.123 5.308 39.091", "Ni 1.555 3.832 42.319", "Ni -1.299 6.717 43.904", "Ni 1.560 6.010 43.958", "Ni -1.167 8.699 42.245", "Si -2.988 7.287 42.316", "Ge 3.292 4.428 43.939", "Si 0.515 8.112 43.940", "Ge -0.180 5.383 42.304", "Ni 1.538 9.337 38.689", "Ni 4.265 6.700 40.695", "Ni -4.019 6.016 40.665", "Ni -1.062 3.110 39.070", "Si 2.559 7.413 39.230", "Ge -2.337 4.427 40.534", "Si 0.555 2.607 40.624", "Ge -0.123 10.857 39.092", "Ni 1.555 9.380 42.319", "Ni 4.250 6.717 43.904", "Ni -3.989 6.010 43.958", "Ni -1.167 3.150 42.245", "Si 2.561 7.287 42.317", "Ge -2.257 4.428 43.939", "Si 0.515 2.564 43.940", "Ge 5.369 5.383 42.304", "Si 0.126 2.961 36.950", "Si -1.284 6.764 37.699", "Si 4.265 6.764 37.699", "Ni 1.523 3.834 45.580", "Ni -1.302 6.710 47.252", "Ni 1.559 6.010 47.202", "Ni -1.153 8.676 45.592", "Si -2.967 7.288 45.583", "Ge 3.282 4.439 47.228", "Si 0.526 8.109 47.226", "Ge -0.205 5.415 45.582", "Ni 1.542 3.829 48.861", "Ni -1.299 6.710 50.478", "Ni 1.558 6.006 50.496", "Ni -1.157 8.685 48.873", "Si -2.993 7.278 48.860", "Ge 3.280 4.440 50.534", "Si 0.532 8.105 50.523", "Ge -0.179 5.393 48.862", "Ni 1.543 3.827 52.151", "Ni -1.289 6.707 53.794", "Ni 1.575 6.005 53.794", "Ni -1.142 8.674 52.151", "Si -2.969 7.275 52.151", "Ge 3.293 4.431 53.794", "Si 0.537 8.106 53.794", "Ge -0.176 5.402 52.151", "Ni 1.523 9.382 45.580", "Ni 4.247 6.710 47.252", "Ni -3.990 6.010 47.202", "Ni -1.153 3.127 45.592", "Si 2.582 7.288 45.583", "Ge -2.267 4.439 47.228", "Si 0.526 2.560 47.226", "Ge 5.344 5.415 45.582", "Ni 1.542 9.377 48.861", "Ni 4.250 6.710 50.478", "Ni -3.991 6.006 50.496", "Ni -1.157 3.136 48.873", "Si 2.555 7.278 48.860", "Ge -2.269 4.440 50.534", "Si 0.532 2.556 50.523", "Ge 5.370 5.393 48.862", "Ni 1.543 9.376 52.151", "Ni 4.260 6.707 53.794", "Ni -3.974 6.005 53.794", "Ni -1.142 3.126 52.151", "Si 2.580 7.275 52.151", "Ge -2.255 4.431 53.794", "Si 0.537 2.557 53.794", "Ge 5.373 5.402 52.151"], "doped": ["Si -1.590 3.885 7.491", "Ge 1.138 6.714 7.445", "Si -0.009 8.303 8.799", "Si -1.330 6.906 10.171", "Ge -2.717 5.565 8.747", "Ge -4.149 4.155 10.146", "Si -0.009 11.045 11.548", "Si -1.326 9.653 12.936", "Ge -2.728 8.286 11.542", "Ge 1.386 1.337 12.928", "Si 0.015 2.722 14.324", "Si 4.246 6.876 15.711", "Ge 2.849 5.502 14.318", "Ge 1.415 4.103 15.708", "Si 0.039 5.490 17.098", "Ge -2.677 2.719 17.098", "Si -1.590 9.435 7.489", "Ge 1.139 1.164 7.446", "Si -0.009 2.753 8.800", "Si -1.330 1.356 10.171", "Ge 2.831 5.565 8.746", "Ge 1.400 4.155 10.146", "Si -0.009 5.497 11.548", "Si -1.326 4.104 12.936", "Ge 2.821 8.286 11.542", "Ge 1.386 6.885 12.929", "Si 0.015 8.270 14.324", "Si -1.303 6.876 15.711", "Ge -2.700 5.503 14.317", "Ge 1.415 9.652 15.706", "Si 5.589 5.490 17.097", "Ge -2.676 8.267 17.098", "H -2.657 2.882 7.260", "H -1.137 4.275 6.131", "H 0.102 5.608 7.215", "H 1.543 7.179 6.048", "H -2.655 8.431 7.259", "H -1.137 9.824 6.129", "H -5.445 5.607 7.214", "H 1.546 1.631 6.049", "Si -1.278 4.095 18.488", "Ge 1.437 6.870 18.485", "Si 0.063 8.258 19.877", "Si -1.254 6.862 21.266", "Ge -2.653 5.484 19.877", "Ge 1.462 9.635 21.267", "Si 5.633 5.477 22.654", "Si -1.232 9.630 24.044", "Ge -2.630 8.253 22.652", "Ge 1.483 1.308 24.040", "Si 0.112 2.695 25.437", "Si -1.206 1.297 26.823", "Ge 2.941 5.465 25.440", "Ge 1.508 4.068 26.839", "Si 0.121 5.472 28.212", "Ge -2.581 2.694 28.206", "Si -1.277 9.643 18.487", "Ge 1.438 1.319 18.485", "Si 0.063 2.708 19.874", "Si -1.254 1.313 21.262", "Ge 2.896 5.485 19.873", "Ge 1.463 4.086 21.260", "Si 0.089 5.473 22.651", "Si -1.227 4.078 24.041", "Ge -2.627 2.699 22.654", "Ge 1.488 6.848 24.042", "Si 0.113 8.241 25.424", "Si -1.208 6.845 26.807", "Ge -2.606 5.470 25.420", "Ge 1.514 9.619 26.808", "Si 5.689 5.453 28.200", "Ge -2.573 8.218 28.214", "Si -1.189 4.069 29.604", "Ge 1.518 6.861 29.592", "Si 0.161 8.244 31.017", "Si -1.160 6.827 32.378", "Ge -2.573 5.425 31.030", "Ge 1.543 9.596 32.479", "Si 5.657 5.520 33.783", "Si -1.121 9.620 35.201", "Ge -2.507 8.246 33.767", "Ge 1.457 1.443 35.142", "Ge 2.837 5.103 36.794", "Si -1.171 9.606 29.589", "Ge 1.543 1.262 29.600", "Si 0.177 2.680 30.959", "Si -1.166 1.280 32.301", "Ge 2.983 5.456 30.935", "Ge 1.585 4.053 32.341", "Si 0.189 5.417 33.723", "Si -1.070 3.974 35.113", "Ge -2.505 2.569 33.788", "Ge 1.657 6.635 35.186", "Si 0.514 8.346 36.406", "Ge -2.584 5.422 36.249", "Ni 1.514 3.890 38.524", "Ni -1.459 6.632 40.752", "Ni 1.343 6.168 40.479", "La -0.156 9.055 39.345", "Si -2.874 7.552 39.035", "Ge 2.897 4.471 40.499", "Si 0.321 7.576 41.895", "Ge -0.239 5.419 38.892", "Ni 1.448 3.813 42.302", "Ni -1.254 6.761 43.809", "Ni 1.465 6.125 43.787", "Ni -1.510 8.779 42.225", "Si -3.152 7.252 42.315", "Ge 3.154 4.495 43.944", "Si 0.505 8.256 44.145", "Ge -0.344 5.198 42.242", "Ni 2.203 9.191 37.726", "Ni 4.373 6.601 40.318", "Ni -3.988 6.033 40.626", "Ni -0.989 3.141 38.851", "Si 2.590 7.429 39.040", "Ge -2.404 4.335 40.346", "Si 0.583 2.599 40.476", "Ge 1.326 11.298 38.234", "Ni 1.593 9.378 42.270", "Ni 4.182 6.691 43.863", "Ni -4.064 5.958 43.938", "Ni -1.126 3.043 42.122", "Si 2.740 7.177 42.060", "Ge -2.287 4.388 43.900", "Si 0.464 2.518 43.953", "Ge 5.345 5.385 42.135", "Si 0.243 2.867 36.782", "Si -1.161 6.949 37.361", "Si 4.568 6.557 37.872", "Ni 1.477 3.820 45.591", "Ni -1.326 6.720 47.219", "Ni 1.517 6.029 47.212", "Ni -1.266 8.701 45.561", "Si -3.021 7.248 45.537", "Ge 3.235 4.453 47.228", "Si 0.483 8.120 47.241", "Ge -0.215 5.434 45.530", "Ni 1.517 3.835 48.858", "Ni -1.310 6.716 50.487", "Ni 1.550 6.011 50.496", "Ni -1.188 8.693 48.866", "Si -3.007 7.283 48.858", "Ge 3.268 4.441 50.536", "Si 0.519 8.116 50.519", "Ge -0.203 5.411 48.863", "Ni 1.543 3.827 52.151", "Ni -1.289 6.707 53.794", "Ni 1.575 6.005 53.794", "Ni -1.142 8.674 52.151", "Si -2.969 7.275 52.151", "Ge 3.293 4.431 53.794", "Si 0.537 8.106 53.794", "Ge -0.176 5.402 52.151", "Ni 1.538 9.447 45.688", "Ni 4.189 6.726 47.241", "Ni -4.005 6.015 47.221", "Ni -1.179 3.128 45.575", "Si 2.532 7.296 45.548", "Ge -2.247 4.457 47.243", "Si 0.490 2.548 47.237", "Ge 5.296 5.438 45.578", "Ni 1.520 9.390 48.850", "Ni 4.239 6.713 50.489", "Ni -4.003 6.011 50.488", "Ni -1.170 3.139 48.882", "Si 2.534 7.292 48.869", "Ge -2.282 4.444 50.536", "Si 0.523 2.561 50.525", "Ge 5.337 5.408 48.855", "Ni 1.543 9.376 52.151", "Ni 4.260 6.707 53.794", "Ni -3.974 6.005 53.794", "Ni -1.142 3.126 52.151", "Si 2.580 7.275 52.151", "Ge -2.255 4.431 53.794", "Si 0.537 2.557 53.794", "Ge 5.373 5.402 52.151"]}, "notes_on_the_results": {"warnings": ["At the interface r²SCAN puts La 1.14 eV lower in place of Ge, so the main values aren't those of its lowest site.", "In r²SCAN a site at the interface is only 0.04 eV over the interface's lowest and gives a shift of −0.33 eV, so the shift hangs on which is taken.", "Inside NiSi₀.₅Ge₀.₅, r²SCAN puts La 1.35 eV lower in place of Ge, so the main value from there isn't counted from its lowest site."]}, "run_times": ["r²SCAN relaxation in our DFT code, 43 runs (178 atoms): 280 to 1,482 s each on 16 vCPUs (AMD EPYC).", "search of the dopant's sites with the learned potential PET-MAD (178 atoms): 1,228 s on 16 vCPUs (AMD EPYC).", "r²SCAN single point in our DFT code, 22 runs (2 to 178 atoms): 5 to 811 s each on 16 vCPUs (AMD EPYC).", "HSE06 single point in our DFT code, 5 runs (178 atoms): 474 to 955 s each on 60 vCPUs (Intel Xeon).", "HSE06 single point in our DFT code, 5 runs (178 atoms): 204 to 285 s each on 32 vCPUs (AMD EPYC).", "HSE06 single point in our DFT code, 2 runs (2 atoms): 6 to 7 s each on 16 vCPUs (AMD EPYC).", "HSE06 single point in our DFT code (8 atoms): 100 s on 16 vCPUs (AMD EPYC).", "r²SCAN relaxation in our DFT code, 5 runs (356 atoms): 300 to 903 s each on 32 vCPUs (AMD EPYC).", "r²SCAN single point in our DFT code, 3 runs (356 atoms): 447 to 839 s each on 32 vCPUs (AMD EPYC).", "r²SCAN band edges of a bulk crystal in our DFT code, 2 runs (4 atoms): 8 to 9 s each on 16 vCPUs (AMD EPYC).", "HSE06 band edges of a bulk crystal in our DFT code (4 atoms): 20 s on 16 vCPUs (AMD EPYC)."]}